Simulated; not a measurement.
{"formula": "CaLaIn2", "space_group": "P4/mmm", "property": "orbital make-up of the electronic states", "method": {"name": "r²SCAN, with Löwdin's projections of the states", "program": "our DFT code", "known_error": "In our tests on 61 crystals, our DFT code and VASP agreed within 0.05 eV on a centre and 1 point on a share nine times in ten, but another choice of orbitals often changes a share by 10 to 60% of itself, and typically moves a centre by 0.1 eV, or by 0.3 for an early metal's d and 0.7 for a metal's p."}, "notes": ["Our DFT code projects the states on free atoms' orbitals, made orthogonal by Löwdin's method, and our own script averages over energy, so counts and shares are approximate.", "A shell's centre is the mean energy of the middle 80% of its filled states, over all its element's atoms, and its marks are the means around their 10% and 90% points. Its count includes its share of the bonds, so a formally empty shell has one too.", "Energies are from the Fermi level, and states are counted down to −12 eV, or −17 for La 5d, In 5s and In 5p. A shell may have gaps between its marks, so its centre is a mean and needn't be a level. Weight in a distant band can pull a mark far out, and the centre too.", "Densities of states are of both spins, and are converged to about 5%, except beside narrow peaks and in dips. Those at the Fermi level are averaged over about 0.1 eV, so beside a steep edge they take in its tail.", "The rest of the states lies in shells that aren't named, such as most elements' outer s, or in no orbital, as between the atoms. Most metals' empty p shells aren't projected on, so their neighbours' counts and shares take in part of that weight.", "The empty d shell of Ca is projected on for the shares, and not for the counts.", "The d shells of Ca and La are wide enough to take in part of the neighbours' states, so their weight in the filled states and at the Fermi level can be too high.", "The f shell of La is empty in the free atom, so its count is mixed in from other states, and its weight in the filled states and at the Fermi level depends much on the projection.", "These states are calculated without spin–orbit coupling, which would split In 5p."], "structure": {"cell": {"a": 3.862, "c": 7.937}, "sites": [["Ca", "1a", 0, 0, 0], ["La", "1b", 0, 0, 0.5], ["In", "2h", 0.5, 0.5, 0.2359]], "relaxed_in": "r²SCAN", "starting_structure": "a calculated one from the Alexandria database"}, "values": {"filled_shells": {"La 5d": {"electrons_per_atom": 2.2, "centre_eV": -1.76, "lower_mark_eV": -5.3, "upper_mark_eV": -0.2}, "La 4f": {"electrons_per_atom": 0.1, "centre_eV": -0.99, "lower_mark_eV": -3.3, "upper_mark_eV": -0.1}, "In 5s": {"electrons_per_atom": 1.4, "centre_eV": -5.37, "lower_mark_eV": -6.5, "upper_mark_eV": -3.1}, "In 5p": {"electrons_per_atom": 2.3, "centre_eV": -1.54, "lower_mark_eV": -4.1, "upper_mark_eV": -0.4}}, "states_at_the_fermi_level_per_eV_per_atom": 0.57, "mean_states_per_eV_per_atom_in_ranges_from_the_fermi_level": {"−1.5 to 0 eV": 0.67, "−0.3 to 0 eV": 0.7, "0 to 0.3 eV": 0.67, "0 to 1.5 eV": 0.83}, "shares_at_the_fermi_level_percent": {"La 5d": 37, "In 5p": 37, "Ca 3d": 15, "La 4f": 5, "In 5s": 4, "the rest": 4}, "states_at_the_fermi_level_per_eV_per_atom_of_its_element": {"Ca 3d": 0.33, "La 5d": 0.84, "La 4f": 0.11, "In 5s": 0.04, "In 5p": 0.42}}, "ground_state": {"method": "r²SCAN", "program": "our DFT code", "energy_above_hull_meV_per_atom": 13, "magnetic_order": "none"}, "notes_on_the_results": {"notes": ["Within 1.5 eV of the Fermi level the density of states, per eV and atom and averaged over about 0.1 eV, is highest (1.66) at the upper end of that range. Within 1.5 eV of the Fermi level it is lowest (0.35) at +0.60 eV.", "The remaining notes are on the crystal's structure and ground state.", "The crystal's relaxation began in space group Pmmm with 4 atoms in the primitive cell, and ended within 0.03 Å of the higher symmetry of space group P4/mmm.", "Another structure of this formula, one built by analogy with a form of CaCeIn₂, in space group Fm-3m, lies 6 meV per atom below the crystal."]}, "run_times": {"this_property": ["Our DFT code, r²SCAN single point with density of states, 2 runs (4 atoms, 405 k-points, 2,601-point k-mesh for the density of states): 18 s each on 4 vCPUs (AMD EPYC).", "Of these, the runs added for the analysis of the shells (methods run: r²SCAN) used 72 vCPU-seconds.", "Of these, the runs added for the analysis of the Fermi level (methods run: r²SCAN) used 72 vCPU-seconds.", "A calculation may also rest on runs that weren't added for it."]}}